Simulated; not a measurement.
{"formula": "Sc6RuIn3", "space_group": "P2_1/m", "property": "orbital make-up of the electronic states", "method": {"name": "r²SCAN, with Löwdin's projections of the states", "program": "our DFT code", "known_error": "In our tests on 61 crystals, our DFT code and VASP agreed within 0.05 eV on a centre and 1 point on a share nine times in ten, but another choice of orbitals often changes a share by 10 to 60% of itself, and typically moves a centre by 0.1 eV, or by 0.3 for an early metal's d and 0.7 for a metal's p."}, "notes": ["Our DFT code projects the states on free atoms' orbitals, made orthogonal by Löwdin's method, and our own script averages over energy, so counts and shares are approximate.", "A shell's centre is the mean energy of the middle 80% of its filled states, over all its element's atoms, and its marks are the means around their 10% and 90% points. Its count includes its share of the bonds, so a formally empty shell has one too.", "Energies are from the Fermi level, and states are counted down to −12 eV, or −17 for Sc 3d, In 5s and In 5p. A shell may have gaps between its marks, so its centre is a mean and needn't be a level. Weight in a distant band can pull a mark far out, and the centre too.", "Densities of states are of both spins, and are converged to about 5%, except beside narrow peaks and in dips. Those at the Fermi level are averaged over about 0.1 eV, so beside a steep edge they take in its tail.", "The rest of the states lies in shells that aren't named, such as most elements' outer s, or in no orbital, as between the atoms. Most metals' empty p shells aren't projected on, so their neighbours' counts and shares take in part of that weight.", "The d shell of Sc is wide enough to take in part of the neighbours' states, so its weight in the filled states and at the Fermi level can be too high.", "These states are calculated without spin–orbit coupling, which would split In 5p.", "The remaining notes are on the crystal's structure and ground state.", "r²SCAN can give a metal moments that are too large, or that the real one lacks, and can choose the wrong order."], "values": {"filled_shells": {"Sc 3d": {"electrons_per_atom": 1.8, "centre_eV": -1.54, "lower_mark_eV": -3.9, "upper_mark_eV": -0.3}, "Ru 4d": {"electrons_per_atom": 7.5, "centre_eV": -2.27, "lower_mark_eV": -3.1, "upper_mark_eV": -1.5}, "In 5s": {"electrons_per_atom": 1.2, "centre_eV": -5.95, "lower_mark_eV": -7.8, "upper_mark_eV": -3.0}, "In 5p": {"electrons_per_atom": 2.6, "centre_eV": -2.31, "lower_mark_eV": -5.3, "upper_mark_eV": -0.7}}, "states_at_the_fermi_level_per_eV_per_atom": 0.51, "mean_states_per_eV_per_atom_in_ranges_from_the_fermi_level": {"−1.5 to 0 eV": 0.65, "−0.3 to 0 eV": 0.58, "0 to 0.3 eV": 0.55, "0 to 1.5 eV": 0.99}, "shares_at_the_fermi_level_percent": {"Sc 3d": 74, "In 5p": 14, "Ru 4d": 3, "In 5s": 1, "the rest": 8}, "states_at_the_fermi_level_per_eV_per_atom_of_its_element": {"Sc 3d": 0.63, "Ru 4d": 0.17, "In 5s": 0.016, "In 5p": 0.23}}, "structure": {"cell": {"a": 8.613, "b": 4.939, "c": 10.598, "beta": 106.93}, "sites": [["Sc", "2e", 0.0475, 0.25, 0.4183], ["Sc", "2e", 0.2843, 0.25, 0.006], ["Sc", "2e", 0.3691, 0.25, 0.3309], ["Sc", "2e", 0.4094, 0.25, 0.6418], ["Sc", "2e", 0.6445, 0.25, 0.1755], ["Sc", "2e", 0.8072, 0.25, 0.8286], ["Ru", "2e", 0.5395, 0.25, 0.9044], ["In", "2e", 0.1085, 0.25, 0.7185], ["In", "2e", 0.7201, 0.25, 0.5217], ["In", "2e", 0.9826, 0.25, 0.1184]], "relaxed_in": "r²SCAN", "starting_structure": "a calculated one from the Alexandria database"}, "ground_state": {"method": "r²SCAN", "program": "our DFT code", "energy_above_hull_meV_per_atom": 53, "magnetic_order": "antiferromagnetic"}, "notes_on_the_results": {"notes": ["Within 1.5 eV of the Fermi level the density of states, per eV and atom and averaged over about 0.1 eV, is highest (1.31) at the upper end of that range. Within 1.5 eV of the Fermi level it is lowest (0.51) at the Fermi level."]}, "run_times": {"this_property": ["Our DFT code, r²SCAN single point with density of states (40 atoms, 84 k-points, 416-point k-mesh for the density of states, spin-polarised): 40 min on 16 vCPUs (Intel Xeon)."]}}